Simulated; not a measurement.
{"formula": "C7H5NdO7S", "space_group": "P-1", "property": "dielectric response", "method": {"name": "r²SCAN perturbation theory for the field, and r²SCAN+rVV10 finite displacements for the vibrations, at 0 K", "program": "our DFT code", "known_error": "In our tests against measurements, in r²SCAN, electronic permittivities of main-group and closed-shell compounds were typically 4% too high (65 crystals), and static ones under 20 were 4% off (85, mostly measured at room temperature); in oxides with 4f in the core, three electronic ones were within 7% and four static ones under 30 were 1 to 22% off, but no tested crystal was molecular or hydrogen-bonded."}, "notes": ["Harmonic stretches of bonds to H lie several per cent above the real ones.", "Any group that turns in the real crystal, and would add to the static permittivity, is held here in one orientation.", "The indices and the reflectance, at normal incidence, hold well below the gap and above the vibrations, and the polarisability is by Clausius and Mossotti's relation. A single permittivity is a mean over directions, and the single index and the reflectance follow from the mean electronic permittivity. The principal indices are listed lowest first, and the birefringence is their spread.", "Tensors have x along a and y in the plane of a and b, and a Born tensor is that of the atom at its site's listed position, with a row for each direction of the field. An element's sites are numbered in the structure's order.", "The listed frequencies are harmonic, at Γ and transverse, with each degenerate set given once. Stability away from Γ wasn't calculated.", "The remaining notes are on the crystal's structure and ground state.", "Nd is calculated as trivalent, with its 4f electrons held in the core, so their moment and levels are left out. Its PAW file is pslibrary's, regenerated with an added f projector that was set by agreement with VASP.", "The gap in r²SCAN+rVV10 is usually too narrow, but the 4f levels that are left out, above all Pr's and Tb's, can really lie inside a wide gap, and make the real one narrower still."], "structure": {"cell": {"a": 5.983, "b": 8.151, "c": 9.966, "alpha": 111.59, "beta": 95.44, "gamma": 93.06}, "sites": [["Nd", "2i", 0.2369, 0.3523, 0.0328], ["H", "2i", 0.33, 0.9323, 0.6093], ["H", "2i", 0.3387, 0.328, 0.4574], ["H", "2i", 0.3444, 0.8071, 0.3425], ["H", "2i", 0.3049, 0.7909, 0.9146], ["H", "2i", 0.4001, 0.9069, 0.073], ["C", "2i", 0.005, 0.1903, 0.4085], ["C", "2i", 0.0139, 0.6697, 0.2912], ["C", "2i", 0.1886, 0.8474, 0.5362], ["C", "2i", 0.1816, 0.3648, 0.6495], ["C", "2i", 0.188, 0.2986, 0.5002], ["C", "2i", 0.1973, 0.777, 0.3877], ["C", "2i", 0.3912, 0.455, 0.7441], ["O", "2i", 0.0202, 0.7677, 0.8399], ["O", "2i", 0.0267, 0.5998, 0.1487], ["O", "2i", 0.1401, 0.0558, 0.8416], ["O", "2i", 0.2625, 0.0542, 0.2092], ["O", "2i", 0.4375, 0.4205, 0.8596], ["O", "2i", 0.4373, 0.813, 0.986], ["O", "2i", 0.4725, 0.445, 0.2848], ["S", "2i", 0.0312, 0.0963, 0.2232]], "relaxed_in": "r²SCAN+rVV10", "starting_structure": "a measured one from the Crystallography Open Database"}, "values": {"static_permittivity": 5.74, "electronic_permittivity": 3.04, "ionic_permittivity": 2.7, "refractive_index": 1.74, "principal_refractive_indices": [1.562, 1.758, 1.895], "birefringence": 0.333, "reflectance_below_the_gap": 0.073, "electronic_polarisability_Å3_per_formula_unit": 21.6, "static_permittivity_tensor": [[5.41, 0.24, 0.12], [0.24, 5.62, -0.3], [0.12, -0.3, 6.18]], "electronic_permittivity_tensor": [[2.98, 0.25, 0.04], [0.25, 2.56, 0.06], [0.04, 0.06, 3.58]], "born_charges_e": [{"site": "Nd", "mean": 4.29, "tensor": [[4.07, -0.07, 0.18], [0.22, 3.88, 0.1], [-0.16, 0.07, 4.93]]}, {"site": "H1", "mean": 0.12, "tensor": [[0.13, -0.07, -0.05], [-0.06, 0.14, -0.04], [-0.05, -0.03, 0.09]]}, {"site": "H2", "mean": 0.2, "tensor": [[0.17, 0.03, -0.01], [0.03, 0.23, -0.06], [0, -0.03, 0.19]]}, {"site": "H3", "mean": 0.09, "tensor": [[0.04, -0.13, 0.06], [-0.09, 0.16, 0.02], [0.04, 0.01, 0.05]]}, {"site": "H4", "mean": 0.62, "tensor": [[0.85, -0.02, 0.4], [-0.21, 0.37, -0.09], [0.43, -0.03, 0.64]]}, {"site": "H5", "mean": 0.7, "tensor": [[0.66, -0.17, -0.46], [-0.11, 0.56, 0.3], [-0.32, 0.24, 0.89]]}, {"site": "C1", "mean": -0.65, "tensor": [[-0.6, -0.16, -0.03], [-0.14, -0.4, -0.08], [0.09, -0.14, -0.93]]}, {"site": "C2", "mean": 1.17, "tensor": [[0.39, 0.22, -0.76], [0.1, 0.27, 0.15], [-0.37, 0.31, 2.84]]}, {"site": "C3", "mean": 0.15, "tensor": [[0.21, 0.12, -0.13], [0.11, -0.03, -0.04], [-0.39, -0.16, 0.26]]}, {"site": "C4", "mean": -0.58, "tensor": [[-0.64, -0.29, -0.38], [-0.18, -0.21, -0.2], [0.09, 0.01, -0.9]]}, {"site": "C5", "mean": 0.12, "tensor": [[0.02, -0.02, 0.27], [0.11, -0.05, 0.16], [0.28, 0.06, 0.39]]}, {"site": "C6", "mean": -0.33, "tensor": [[0.05, 0.13, 0.07], [0.04, -0.16, -0.03], [-0.37, -0.26, -0.88]]}, {"site": "C7", "mean": 1.95, "tensor": [[2.09, 1.0, 0.82], [0.84, 1.62, -0.48], [0.99, -0.54, 2.15]]}, {"site": "O1", "mean": -1.85, "tensor": [[-1.26, -0.11, 0.01], [0.01, -2.29, 0.77], [0.01, 1.11, -1.99]]}, {"site": "O2", "mean": -2.01, "tensor": [[-1.29, 0.55, 0.64], [0.38, -1.07, -0.1], [0.37, -0.16, -3.67]]}, {"site": "O3", "mean": -1.69, "tensor": [[-1.14, -0.61, -0.46], [-0.65, -1.94, -0.78], [-0.58, -0.86, -2.0]]}, {"site": "O4", "mean": -1.43, "tensor": [[-1.83, 0.2, 0.38], [0.32, -1.05, -0.08], [0.63, -0.02, -1.42]]}, {"site": "O5", "mean": -1.75, "tensor": [[-1.39, -0.46, -0.34], [-0.4, -1.36, 0.65], [-0.39, 0.62, -2.49]]}, {"site": "O6", "mean": -1.27, "tensor": [[-1.54, 0.3, 0], [0.38, -1.07, -0.15], [-0.03, -0.15, -1.21]]}, {"site": "O7", "mean": -1.45, "tensor": [[-1.77, -0.7, -0.26], [-0.82, -1.31, 0.11], [-0.27, 0.24, -1.27]]}, {"site": "S", "mean": 3.61, "tensor": [[2.77, 0.26, 0.04], [0.09, 3.72, -0.11], [0.01, -0.29, 4.33]]}], "infrared_active_frequencies_cm-1": [71, 82, 97, 117, 134, 155, 167, 175, 189, 212, 236, 240, 257, 289, 322, 337, 361, 397, 420, 428, 437, 492, 504, 519, 552, 565, 580, 590, 616, 652, 674, 726, 766, 818, 842, 858, 920, 945, 982, 1018, 1108, 1135, 1146, 1172, 1234, 1272, 1283, 1341, 1377, 1448, 1487, 1572, 1582, 1617, 1667, 3171, 3173, 3188, 3519, 3552], "permittivity_that_each_adds": [0.08, 0.48, 0.01, 0.31, 0.08, 0.2, 0.01, 0.16, 0.07, 0.06, 0.15, 0.15, 0.05, 0.07, 0.09, 0.0, 0.02, 0.0, 0.01, 0.04, 0.01, 0.0, 0.06, 0.03, 0.01, 0.02, 0.05, 0.06, 0.01, 0.03, 0.01, 0.0, 0.01, 0.01, 0.01, 0.01, 0.0, 0.0, 0.0, 0.07, 0.01, 0.03, 0.02, 0.02, 0.03, 0.02, 0.0, 0.01, 0.02, 0.01, 0.02, 0.0, 0.03, 0.01, 0.01, 0.0, 0.0, 0.0, 0.01, 0.01], "other_optical_frequencies_cm-1": [55, 68, 80, 106, 108, 117, 140, 146, 150, 163, 172, 175, 195, 221, 232, 259, 302, 330, 347, 373, 403, 408, 419, 431, 488, 498, 519, 555, 577, 596, 618, 622, 674, 699, 729, 767, 818, 849, 856, 923, 947, 983, 1019, 1105, 1117, 1148, 1175, 1233, 1282, 1291, 1345, 1390, 1456, 1494, 1571, 1589, 1625, 1663, 3169, 3172, 3189, 3524, 3539], "highest_polar_longitudinal_frequency_cm-1": 3566}, "ground_state": {"method": "r²SCAN+rVV10", "program": "our DFT code", "energy_above_hull_meV_per_atom": 161, "magnetic_order_without_4f_moments": "none"}, "notes_on_the_results": {"notes": ["Of the 2.70 that the ions add to the mean permittivity, 0.48 comes from the vibration at 82 cm⁻¹ (kinetic energy 71% O and 19% Nd) and 0.31 from that at 117 cm⁻¹ (40% Nd, 28% C and 25% O). The polar vibrations' mean frequency, weighted by what each adds and taken over inverse squares, is 144 cm⁻¹. That leaves out those under 82 cm⁻¹, which together add only 0.08.", "The lowest optical vibration's kinetic energy is 72% O and 18% S, and the highest one's 92% H.", "The structure's symmetry forbids piezoelectricity."]}, "run_times": {"this_property": ["Our DFT code, r²SCAN+rVV10 finite-difference Γ-point phonons with their ground state (42 atoms, 24 k-points): 2.9 h on 16 vCPUs (Intel Xeon).", "Our DFT code, r²SCAN DFPT permittivity and Born charges with their ground state (42 atoms, 24 k-points, 96-point k-mesh for the field's response in a reduced basis): 6.2 min on 16 vCPUs (Intel Xeon).", "Together these used 48 vCPU-hours."]}}